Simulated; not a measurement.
{"formula": "ScVSi", "space_group": "Pnma", "property": "plasma frequency and Fermi velocity", "method": {"name": "r²SCAN", "program": "The DFT code and BoltzTraP2 26.3.1", "known_error": "In our tests on 28 metals, its plasma frequencies missed the measured ones by 13% in the median and were mostly too high, most of all in the magnets Fe and FeSn, at 1.7 and 2.6 times the measured."}, "notes": ["BoltzTraP2 interpolated the bands from 1090 irreducible k-points. The sums over the Fermi surface are at 300 K, without spin–orbit coupling, averaged over magnetic domains. The plasma frequency is Drude's, unscreened. All electrons are taken to have one mean free path λ, which isn't calculated. Correlations that make electrons heavier are left out.", "These are the figures of the magnetic order that is given, and can change much with that order.", "The remaining notes are on the crystal's structure and ground state.", "A non-collinear magnetic order, of which none was calculated, may be lower.", "r²SCAN can give a metal moments that are too large, or that the real one lacks, and can choose the wrong order.", "r²SCAN's large moments on V made several metals' volumes over 5% too large in our tests."], "caution": "Some of these results are doubtful; see the notes after them.", "structure": {"cell": {"a": 6.82, "b": 3.688, "c": 8.076}, "sites": [["Sc", "4c", 0.0466, 0.25, 0.1692], ["V", "4c", 0.1239, 0.25, 0.5578], ["Si", "4c", 0.2551, 0.25, 0.8667]], "relaxed_in": "r²SCAN", "starting_structure": "a calculated one from the Alexandria database"}, "values": {"plasma_frequency_eV": 0.28, "rms_fermi_velocity_1e5_m_per_s": 1.31, "resistivity_times_mean_free_path_1e-16_ohm_m2": 862, "lowest_plasma_frequency_eV": 0.27, "highest_plasma_frequency_eV": 0.31, "resistivity_times_mean_free_path_along_best_axis_1e-16_ohm_m2": 755, "resistivity_times_mean_free_path_along_worst_axis_1e-16_ohm_m2": 959}, "ground_state": {"method": "r²SCAN", "program": "dft", "energy_above_hull_meV_per_atom": 22, "magnetic_order": "antiferromagnetic"}, "notes_on_the_results": {"notes": ["The plasma frequency is 0.31 eV along c, 0.27 along a and 0.27 along b, with a root mean square of 0.28. On their own k-mesh, these sums have 0.031 states per eV and atom at the Fermi level.", "The resistivity times λ is 755 × 10⁻¹⁶ Ω m² along c, 898 along b and 959 along a, with a harmonic mean of 862.", "In this method it has few carriers, whose number rests on a slight overlap of the bands, so these figures are only rough.", "The remaining notes are on the crystal's structure and ground state.", "Another structure of this formula, one from Alexandria in space group P4/nmm, lies 19 meV per atom below the crystal.", "In its magnetic order, a distortion strains the crystal by up to 0.6% and shifts atoms by up to 0.01 Å, which is averaged out in the structure that is given."]}, "run_times": {"this_property": ["r²SCAN single point with band energies, 9 runs (24 atoms, 240 k-points, spin-polarised): from 26 s (bands at 63 k-points) to 4.4 min (bands at 320 k-points) on 16 vCPUs, summing to 22 min.", "BoltzTraP2, band interpolation and Boltzmann transport, 4 runs (24 atoms, 18 bands): from 3 s (63 irreducible k-points) to 8 s (1,090 irreducible k-points) on 4 vCPUs (AMD EPYC), summing to 18 s.", "Together these used 5.8 vCPU-hours."]}}